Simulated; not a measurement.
{"material": "amorphous La₀.₈Zr₀.₂O₁.₆ on 4H-SiC", "family": "amorphous insulators on GaN and silicon carbide", "design": {"channel": "4H-SiC", "host": "La", "guest": "Zr", "share": 0.2, "nitrogen": 0}, "what": "one cell of amorphous La₀.₈Zr₀.₂O₁.₆", "formula": "La28Zr7O56", "method": "Quenched from the melt with the learned potential PET-MAD, which also gave the vibrations, and relaxed with its cell in r²SCAN (our DFT code). The gap with vibrations is from one snapshot, so its difference from the gap at rest is noisy. A gap is at Γ. It passes over one filled level for every 20 anions, and up to as many empty ones that are spread over fewer than ten atoms. The optical permittivity is from r²SCAN in VASP.", "check_against_measurements": {"summary": "Barriers for holes were compared with 18 photoemission values from three groups, mostly of simple oxides on GaN. A change of insulator within one group's values was 0.63 eV off, against 1.03 eV for predicting no change, but among the metal oxides alone it was hardly better than predicting no change. Barriers for electrons failed the same check (1.6 eV off, no better than no change), and oxynitrides, the interface's own dipole and the other properties are unchecked.", "properties": {"barrier for holes": {"bar": "missed, with an error in a change of 0.63 eV, where 0.5 was allowed and predicting no change gives 1.03", "least_change_taken_as_resolved": "0.65 eV"}}, "failed": {"barrier for electrons": "an error in a change of 1.63 eV, against a bar of 0.50 and 1.60 for predicting no change"}}, "known_limit": "Against 12 measured cases on GaN and SiC, ten of this method's conduction edges were within about 0.8 eV, as often high as low. MgO's was about 3 eV too low, and that of an oxide of Al and Ti 1.5 eV too high. So a change in the barrier for electrons between insulators was no better than predicting none.", "caveats": ["By our own rule, a cell is partly crystallised if its cations' strongest Bragg peak is over half a perfect crystal's. Glassy ones have 0.15 to 0.4 of it, and some lie between.", "The hybrid's gaps of these glasses can miss those of real films by about 2 eV either way. Silica's is 9.9 eV against a measured 8.9 (Afanas'ev and Stesmans, 2000), and MgO's barriers on GaN are 2.3 eV for holes and 0.1 for electrons, against a measured 1.2 and 2.8 (Supardan and colleagues, 2019)."], "quench_ps": 14.1, "partly_crystallised": false, "density_g_cm3": 5.968, "optical_permittivity_zz": 4.228, "gap_ev": {"r2scan": 3.905, "hse06": 4.897, "dielectric_dependent_pbe0": 5.522, "dielectric_dependent_pbe0_with_vibrations": 5.438}, "cations": {"La": {"anions_around": 6.393, "median_bond_angstrom": 2.454}, "Zr": {"anions_around": 5.714, "median_bond_angstrom": 2.092}}, "largest_force_left_ev_angstrom": 0.033, "structure_from_learned_potential": {"lattice_angstrom": [[11.445, 0.0, 0.0], [0.0, 11.445, 0.0], [0.0, 0.0, 11.445]], "sites_fractional": [["O", 0.9808, 0.9909, 0.3806], ["La", 0.0713, 0.0997, 0.7641], ["O", 0.6087, 0.4879, 0.9331], ["O", 0.0937, 0.7566, 0.3881], ["La", 0.7125, 0.6418, 0.5205], ["Zr", 0.5229, 0.6241, 0.282], ["O", 0.3576, 0.3831, 0.4877], ["O", 0.5703, 0.5258, 0.4163], ["La", 0.0211, 0.1112, 0.1931], ["O", 0.7373, 0.3121, 0.1077], ["La", 0.8784, 0.6222, 0.7852], ["La", 0.533, 0.3662, 0.1064], ["O", 0.0708, 0.6268, 0.8703], ["O", 0.9805, 0.6938, 0.6143], ["Zr", 0.8622, 0.359, 0.6342], ["La", 0.1671, 0.9618, 0.4386], ["O", 0.8814, 0.6098, 0.3863], ["La", 0.5533, 0.7945, 0.7716], ["O", 0.1676, 0.2257, 0.3178], ["O", 0.3735, 0.4158, 0.866], ["O", 0.8564, 0.5279, 0.9715], ["O", 0.8662, 0.2153, 0.286], ["La", 0.5496, 0.3237, 0.4877], ["O", 0.7622, 0.3254, 0.4834], ["O", 0.1879, 0.5614, 0.0585], ["La", 0.3665, 0.1424, 0.272], ["La", 0.5787, 0.9288, 0.4862], ["O", 0.9895, 0.4269, 0.5169], ["O", 0.8522, 0.1159, 0.8701], ["Zr", 0.0095, 0.6257, 0.0467], ["O", 0.4202, 0.5399, 0.1664], ["La", 0.6562, 0.1037, 0.787], ["La", 0.8871, 0.8843, 0.6245], ["O", 0.9483, 0.1982, 0.6233], ["La", 0.1649, 0.3917, 0.1779], ["O", 0.5347, 0.2735, 0.2844], ["O", 0.7452, 0.7584, 0.711], ["La", 0.3408, 0.2105, 0.9234], ["O", 0.7298, 0.0201, 0.6147], ["O", 0.7155, 0.309, 0.7522], ["O", 0.3308, 0.2773, 0.1144], ["O", 0.1622, 0.5158, 0.361], ["Zr", 0.3643, 0.0829, 0.6521], ["La", 0.1621, 0.4536, 0.7986], ["O", 0.5304, 0.4726, 0.6528], ["O", 0.4659, 0.2188, 0.6943], ["O", 0.7772, 0.8324, 0.4553], ["O", 0.1631, 0.2622, 0.8384], ["O", 0.0544, 0.031, 0.9994], ["La", 0.5449, 0.8769, 0.0904], ["O", 0.0731, 0.7766, 0.1171], ["La", 0.8724, 0.3094, 0.9493], ["La", 0.8342, 0.4153, 0.2811], ["O", 0.8378, 0.984, 0.1643], ["O", 0.3841, 0.6907, 0.3694], ["O", 0.3841, 0.0334, 0.4742], ["O", 0.5424, 0.245, 0.9239], ["O", 0.5352, 0.738, 0.5747], ["O", 0.4873, 0.0622, 0.1343], ["La", 0.8902, 0.8124, 0.2882], ["La", 0.226, 0.6812, 0.2471], ["O", 0.1034, 0.9237, 0.622], ["O", 0.5801, 0.7087, 0.9745], ["La", 0.8668, 0.9302, 0.9655], ["La", 0.1532, 0.759, 0.7273], ["La", 0.6901, 0.1307, 0.1923], ["La", 0.2062, 0.915, 0.0339], ["O", 0.2823, 0.0348, 0.812], ["La", 0.3871, 0.5826, 0.5547], ["O", 0.5015, 0.9702, 0.6837], ["O", 0.0208, 0.2876, 0.0874], ["O", 0.2052, 0.1427, 0.5946], ["La", 0.1697, 0.3214, 0.4948], ["O", 0.9857, 0.5197, 0.1792], ["O", 0.2138, 0.9926, 0.2172], ["Zr", 0.7109, 0.6068, 0.0385], ["O", 0.8391, 0.7302, 0.0698], ["O", 0.1836, 0.566, 0.6188], ["O", 0.789, 0.5189, 0.648], ["O", 0.6537, 0.0807, 0.3793], ["O", 0.3526, 0.7021, 0.7889], ["La", 0.383, 0.6073, 0.9684], ["O", 0.6122, 0.7718, 0.2531], ["La", 0.837, 0.1243, 0.4635], ["O", 0.9615, 0.4117, 0.7792], ["O", 0.9775, 0.8488, 0.8139], ["Zr", 0.0383, 0.5961, 0.4735], ["O", 0.3581, 0.7836, 0.0846], ["O", 0.668, 0.5328, 0.1876], ["Zr", 0.5537, 0.3839, 0.7999], ["O", 0.6512, 0.9426, 0.9193]]}, "structure_after_r2scan": {"lattice_angstrom": [[10.895, -0.178, 0.224], [-0.178, 11.724, -0.069], [0.224, -0.069, 11.822]], "sites_fractional": [["O", 0.97, 0.995, 0.3752], ["La", 0.0525, 0.1009, 0.7428], ["O", 0.5956, 0.4802, 0.9233], ["O", 0.0936, 0.7652, 0.3978], ["La", 0.6947, 0.6361, 0.5408], ["Zr", 0.5388, 0.5868, 0.2607], ["O", 0.3541, 0.3746, 0.469], ["O", 0.599, 0.5118, 0.3974], ["La", 0.0398, 0.119, 0.1955], ["O", 0.7332, 0.2417, 0.0594], ["La", 0.8712, 0.6318, 0.8007], ["La", 0.5461, 0.3361, 0.0773], ["O", 0.0825, 0.6226, 0.8739], ["O", 0.9811, 0.6949, 0.6309], ["Zr", 0.8525, 0.3731, 0.6471], ["La", 0.1687, 0.961, 0.4358], ["O", 0.8839, 0.599, 0.4109], ["La", 0.5415, 0.8103, 0.7839], ["O", 0.1693, 0.2298, 0.3133], ["O", 0.3434, 0.4261, 0.8507], ["O", 0.8615, 0.5108, 0.9869], ["O", 0.8786, 0.2324, 0.2865], ["La", 0.5532, 0.3137, 0.4823], ["O", 0.775, 0.3421, 0.4881], ["O", 0.1923, 0.569, 0.0761], ["La", 0.3758, 0.1406, 0.2751], ["La", 0.5762, 0.9349, 0.5065], ["O", 0.0231, 0.4509, 0.5702], ["O", 0.865, 0.115, 0.8592], ["Zr", 0.012, 0.6163, 0.0498], ["O", 0.4167, 0.5143, 0.1575], ["La", 0.6564, 0.1122, 0.797], ["La", 0.8853, 0.8731, 0.6179], ["O", 0.9547, 0.2245, 0.6129], ["La", 0.1941, 0.4015, 0.19], ["O", 0.5508, 0.2694, 0.2712], ["O", 0.7366, 0.7591, 0.7133], ["La", 0.2777, 0.2296, 0.9294], ["O", 0.7484, 0.022, 0.6221], ["O", 0.7001, 0.3059, 0.7392], ["O", 0.3394, 0.26, 0.1177], ["O", 0.1745, 0.5309, 0.3785], ["Zr", 0.3587, 0.0943, 0.6494], ["La", 0.1452, 0.4628, 0.7602], ["O", 0.519, 0.4747, 0.6405], ["O", 0.463, 0.2326, 0.6638], ["O", 0.7585, 0.8222, 0.452], ["O", 0.1131, 0.2731, 0.8274], ["O", 0.0634, 0.0249, 0.0181], ["La", 0.5702, 0.8617, 0.0952], ["O", 0.0666, 0.7701, 0.1274], ["La", 0.9091, 0.3035, 0.9529], ["La", 0.8237, 0.4311, 0.2992], ["O", 0.7983, 0.9465, 0.1671], ["O", 0.4181, 0.6828, 0.3491], ["O", 0.3793, 0.0216, 0.4811], ["O", 0.5003, 0.244, 0.894], ["O", 0.5104, 0.7422, 0.5902], ["O", 0.5099, 0.0317, 0.1731], ["La", 0.8859, 0.8138, 0.2908], ["La", 0.2316, 0.69, 0.2521], ["O", 0.1054, 0.9277, 0.6159], ["O", 0.5789, 0.7018, 0.9617], ["La", 0.8706, 0.9335, 0.9646], ["La", 0.1633, 0.7806, 0.7385], ["La", 0.6991, 0.1259, 0.2156], ["La", 0.2174, 0.9005, 0.0399], ["O", 0.2634, 0.068, 0.8002], ["La", 0.3836, 0.5756, 0.5218], ["O", 0.4965, 0.9845, 0.6919], ["O", 0.0787, 0.2859, 0.0749], ["O", 0.1998, 0.1476, 0.5809], ["La", 0.1565, 0.3119, 0.4892], ["O", 0.9831, 0.5202, 0.1884], ["O", 0.2162, 0.9947, 0.2208], ["Zr", 0.706, 0.5984, 0.0341], ["O", 0.8474, 0.7213, 0.0102], ["O", 0.2092, 0.6153, 0.6243], ["O", 0.7776, 0.5264, 0.6645], ["O", 0.6413, 0.1092, 0.4184], ["O", 0.3301, 0.7748, 0.8643], ["La", 0.375, 0.6076, 0.9695], ["O", 0.658, 0.704, 0.1882], ["La", 0.8422, 0.1405, 0.4704], ["O", 0.9398, 0.4253, 0.7906], ["O", 0.9787, 0.8615, 0.8111], ["Zr", 0.0453, 0.608, 0.4898], ["O", 0.3641, 0.7767, 0.1099], ["O", 0.6749, 0.4862, 0.1637], ["Zr", 0.5308, 0.3846, 0.7851], ["O", 0.6463, 0.9443, 0.918]]}, "run_times": ["r²SCAN and HSE06 on the channel's crystal in our DFT code (8 atoms): 8 s on 16 vCPUs (Intel Xeon).", "melt, quench and vibrations of the glass with PET-MAD, 6 runs (91 atoms): 1,679 to 1,784 s each on 4 vCPUs (AMD EPYC).", "r²SCAN relaxation of the glass in our DFT code, 6 runs (91 atoms): 136 to 759 s each on 16 vCPUs (AMD EPYC, Intel Xeon).", "levels of the glass in our DFT code, once with HSE06 and twice with dielectric-dependent PBE0, 6 runs (91 atoms): 269 to 463 s each on 16 vCPUs (AMD EPYC, Intel Xeon).", "melt and quench of the insulator on the channel with PET-MAD, 10 runs (271 atoms): 779 to 1,864 s each on 16 vCPUs (AMD EPYC, Intel Xeon).", "r²SCAN relaxation of the stack in our DFT code, 10 runs (367 atoms): 236 to 747 s each on 16 vCPUs (AMD EPYC, Intel Xeon)."]}